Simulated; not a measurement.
{"material": "Cmcm V₂B₃(111) on P2₁/m HfTe₃(001)", "family": "joints between two conductors", "design": {"substrate": "HfTe3", "film": "V2B3", "fit": 1}, "method": "One abrupt interface between two stoichiometric slabs in vacuum, at 0 K, with the film strained to the substrate. Indices are on the axes of each space group's standard setting. Each crystal was relaxed beforehand in r²SCAN+rVV10 in VASP. The learned potential PET-MAD ranked its faces and endings, and with D3 chose the arrangement, and but for magnetic metals and some other magnets set the film's thinning and inner displacements and each slab's far face, which DFT holds as they are. r²SCAN+rVV10 in our DFT code (PAW, 480 eV, dipole correction) relaxed up to 6 Å on each side of the interface, and the same atoms of each slab alone, for up to three pairs of endings. The values are those of the pair with the highest work of separation less the cost of its two cuts, which is the potential's less what the bare slabs gain in DFT.", "check_against_measurements": {"summary": "The works were compared with published values for 30 pairs. The 6 pairs of solid elements, whose values rest on estimated surface energies, were 0.27 J/m² off (root mean square), but the 24 of a metal on a carbide, nitride or boride, mostly measured as liquid drops and then raised by 28% (the median by which the solid metals' calculated surface energies exceed their liquids' measured surface tensions), were 1.3 J/m² too high on average, and their differences hardly beat predicting none (1.15 against 1.26 J/m²). The work functions of 41 faces, nearly all of elements, were 0.31 eV off, and 0.11 eV too low on average. Works between other compounds, and the distance, are unchecked. About a fifth of the library was added after this comparison: most of its magnets, ordered alloys and semimetals, every crystal of over 24 atoms, and those with Pr, Nd or a noble gas.", "properties": {"work of separation": {"bar": "missed, with an error in a change of 1.18 J/m², against a bar of 0.45 and 1.44 for predicting no change", "least_change_taken_as_resolved": "1.45 J/m²"}, "contact potential": {"bar": "missed, with an error in a change of 0.41 eV, against a bar of 0.30 and 0.82 for predicting no change", "least_change_taken_as_resolved": "0.45 eV"}}}, "warnings": ["Nothing tests how far the two crystals would react in time, or whether this interface could be grown. Other faces, endings or oxygen contents can give very different values."], "substrate": {"formula": "HfTe3", "space_group": "P2_1/m", "lattice_lengths_A": [5.902, 3.93, 10.174], "face": "(001)", "cells_in_the_ending": 1, "outer_planes_before_relaxing": "Te₂, Hf at 1.7 Å, Te at 2.8 Å", "on_the_relaxed_bare_face": "each element's outermost atom lies at a depth of 0.0 Å for Te and 1.7 Å for Hf", "bare_work_function_eV": 5.04}, "film": {"formula": "V2B3", "space_group": "Cmcm", "lattice_lengths_A": [3.02, 18.328, 2.968], "face": "(111)", "cells_in_the_ending": 1, "outer_planes_before_relaxing": "V₂B, B at 0.3 Å, VB₂ at 0.8 Å, VB₂ at 1.6 Å", "on_the_relaxed_bare_face": "each element's outermost atom lies at a depth of 0.0 Å for B and 0.1 Å for V", "note": "The lattice lengths are the unstrained crystal's, and the bare levels the strained film's.", "bare_work_function_eV": 4.8}, "fit": "3 cells of V₂B₃(111) on 5 of HfTe₃(001), with [11-2] along [120], in 116.0 Å² and 230 atoms; the film is strained by +1.1% and −2.1% in the plane and +0.3% along its normal", "values": {"work_of_separation_J_per_m2": 0.99, "shortest_distance_across_A": 2.26, "contact_potential_eV": -0.24}, "standard_errors": {}, "definitions": {"work_of_separation_J_per_m2": "The energy to part the interface into two relaxed slabs, with the film still strained.", "shortest_distance_across_A": "The shortest distance between an atom of the substrate and one of the film.", "contact_potential_eV": "The film's work function less the substrate's, on the bare faces that join."}, "search": ["the learned potential PET-MAD, with D3's dispersion, relaxed 48 placings of 3 pairs of endings, and has a work of separation of 1.18 J/m² for this one", "HfTe₃ ends, before relaxing and in one cell of its face, in Te₂, Hf at 1.7 Å, Te at 2.8 Å", "V₂B₃ ends, before relaxing and in one cell of its face, in V₂B, B at 0.3 Å, VB₂ at 0.8 Å, VB₂ at 1.6 Å"], "other_endings": ["in the same DFT with V₂B₃ ending in VB₂, V₂B at 0.7 Å, B at 0.9 Å, VB₂ at 1.4 Å, which ranks 0.13 J/m² behind: contact potential −0.25 eV and work of separation 0.85 J/m², with a bare work function of 4.79 eV for V₂B₃ and B–Te nearest across (its joined cell's furthest atom, of Te, moved 1.08 Å)", "in the same DFT with V₂B₃ ending in VB₂, VB₂ at 0.9 Å, V₂B at 1.5 Å, B at 1.7 Å, which ranks 0.28 J/m² behind: contact potential −0.36 eV and work of separation 0.70 J/m², with a bare work function of 4.68 eV for V₂B₃ and B–Te nearest across (its joined cell's furthest atom, of Te, moved 0.33 Å)"], "bonding": "shortest distance across 2.26 Å (B–Te, the film's atom first); contacts within 1.17 times their covalent radii and 0.7 Å of both atoms' shortest: B–Te 1.7 per nm² at 2.26–2.30 Å, V–Te 10.3 per nm² at 2.71–3.26 Å", "structure": {"cell_A": [[-7.861, 5.902, 0.0], [-3.93, -11.803, 0.0], [0.0, 0.0, 43.2]], "symbols": "Te Te Hf Te Te Hf Te Te Te Te Hf Te Te Hf Te Te Te Te Hf Te Te Hf Te Te Te Te Hf Te Te Hf Te Te Te Te Hf Te Te Hf Te Te Te Te Hf Te Te Hf Te Te Te Te Hf Te Te Hf Te Te Te Te Hf Te Te Hf Te Te Te Te Hf Te Te Hf Te Te Te Te Hf Te Te Hf Te Te B V B B V B B V V B B V B B V B B V V B B V B B V B B V V B B V B B V B B V V B B V B B V B B V V B B V B B V B B V V B B V B B V B B V V B B V B B V B B V V B B V B B V B B V V B B V B B V B B V V B B V B B V B B V V B B V B B V B B V V B B V B B V B B V V B B V B B V B B V V B B V B B V B B V V B", "substrate_atoms": 80, "positions_from_the_learned_potential_A": [[-6.87, -5.01, 7.14], [-6.88, -2.17, 7.17], [-4.91, -3.6, 8.82], [-4.91, -0.64, 9.98], [-6.88, -3.6, 11.01], [-6.88, -0.64, 12.16], [-4.91, -2.06, 13.81], [-4.91, -5.15, 13.86], [-6.88, -3.58, 17.2], [-6.88, -0.77, 17.26], [-4.91, -2.19, 18.9], [-4.96, -5.1, 20.12], [-6.88, -2.17, 21.15], [-7.02, -5.06, 22.27], [-4.84, -0.53, 23.9], [-4.86, -3.55, 24.16], [-6.87, 0.89, 7.14], [-6.88, 3.73, 7.17], [-4.91, 2.3, 8.82], [-8.84, -6.55, 9.98], [-6.88, 2.3, 11.01], [-10.81, -6.55, 12.16], [-8.84, -7.97, 13.81], [-4.91, 0.75, 13.86], [-6.88, 2.32, 17.2], [-6.88, 5.14, 17.26], [-8.84, -8.09, 18.9], [-4.94, 0.77, 20.04], [-6.85, 3.72, 21.09], [-6.84, 0.83, 22.27], [-8.9, -6.52, 23.95], [-4.79, 2.34, 24.06], [-2.94, -5.01, 7.14], [-2.95, -2.17, 7.17], [-8.84, 2.3, 8.82], [-0.98, -0.64, 9.98], [-2.95, -3.6, 11.01], [-2.95, -0.64, 12.16], [-0.98, -2.06, 13.81], [-8.84, 0.75, 13.86], [-2.95, -3.58, 17.2], [-2.95, -0.77, 17.26], [-0.98, -2.19, 18.9], [-8.77, 0.76, 20.05], [-3.0, -2.18, 21.06], [-2.85, -5.07, 22.14], [-0.99, -0.73, 23.59], [-8.89, 2.29, 23.79], [-2.94, 0.89, 7.14], [-6.88, -8.07, 7.17], [-4.91, -9.5, 8.82], [-4.91, -6.55, 9.98], [-6.88, -9.5, 11.01], [-6.88, -6.55, 12.16], [-4.91, -7.97, 13.81], [-4.91, -11.06, 13.86], [-6.88, -9.48, 17.2], [-6.88, -6.67, 17.26], [-4.91, -8.09, 18.9], [-4.9, -10.99, 20.06], [-6.89, -8.06, 21.1], [-3.01, 0.87, 22.13], [-4.88, -6.52, 23.69], [-4.9, -9.56, 24.0], [-10.8, -5.01, 7.14], [-2.95, -8.07, 7.17], [-8.84, -3.6, 8.82], [-8.84, -0.64, 9.98], [-10.81, -3.6, 11.01], [-2.95, -6.55, 12.16], [-8.84, -2.06, 13.81], [-8.84, -5.15, 13.86], [-10.81, -3.58, 17.2], [-2.95, -6.67, 17.26], [-8.84, -2.19, 18.9], [-8.83, -5.12, 20.04], [-2.93, -8.06, 21.1], [-10.73, -5.09, 22.19], [-8.73, -0.61, 23.98], [-8.94, -3.63, 24.08], [-8.19, -7.54, 36.06], [-4.14, 2.11, 35.8], [-6.63, -8.05, 35.85], [-10.48, -5.68, 35.31], [-8.93, -3.94, 35.12], [-6.25, 1.71, 35.35], [-2.82, 0.55, 34.87], [-5.51, -9.48, 34.62], [-3.25, -8.04, 34.44], [-11.14, -4.32, 34.54], [-5.2, 2.37, 33.97], [-7.65, -7.73, 33.83], [-3.54, 1.81, 33.77], [-10.07, -3.65, 33.25], [-9.89, -5.9, 33.1], [-5.81, 3.67, 33.03], [-6.38, -9.26, 32.63], [-2.45, 0.35, 32.56], [-4.18, -10.0, 32.39], [-2.88, -8.25, 32.3], [-8.7, -7.41, 31.87], [-4.62, 2.14, 31.77], [-7.07, -7.97, 31.68], [-10.96, -5.58, 31.13], [-9.48, -3.89, 31.04], [-6.7, 1.74, 30.94], [-3.36, 0.62, 30.54], [-5.98, -9.44, 30.46], [-3.77, -7.99, 30.29], [-3.78, -10.17, 30.21], [-5.68, 2.46, 29.76], [-8.13, -7.64, 29.68], [-4.04, 1.91, 29.58], [-10.55, -3.56, 29.04], [-10.39, -5.8, 28.96], [-8.91, -4.12, 28.81], [-6.89, -9.17, 28.43], [-2.93, 0.43, 28.39], [-4.68, -9.91, 28.2], [-3.35, -8.16, 28.09], [-9.21, -7.34, 27.55], [-5.12, 2.21, 27.62], [-7.59, -7.88, 27.38], [-11.39, -5.51, 26.79], [-9.98, -3.79, 26.9], [-9.79, -6.02, 26.72], [-3.74, 0.68, 26.42], [-6.51, -9.37, 26.27], [-4.32, -7.85, 26.11], [-4.24, -10.03, 26.11], [-5.57, 0.33, 36.06], [-5.45, -1.82, 35.8], [-4.01, -0.18, 35.85], [-7.86, 2.19, 35.31], [-6.31, 3.92, 35.12], [-7.56, -2.23, 35.35], [-4.13, -3.39, 34.87], [-2.89, -1.61, 34.62], [-0.63, -0.17, 34.44], [-8.52, 3.55, 34.54], [-6.51, -1.57, 33.97], [-5.03, 0.14, 33.83], [-4.85, -2.12, 33.77], [-7.45, 4.22, 33.25], [-7.27, 1.97, 33.1], [-7.12, -0.27, 33.03], [-3.76, -1.39, 32.63], [-3.76, -3.58, 32.56], [-1.56, -2.13, 32.39], [-0.26, -0.38, 32.3], [-6.08, 0.45, 31.87], [-5.93, -1.79, 31.77], [-4.45, -0.1, 31.68], [-8.34, 2.29, 31.13], [-6.86, 3.98, 31.04], [-8.01, -2.19, 30.94], [-4.66, -3.32, 30.54], [-3.36, -1.57, 30.46], [-1.16, -0.12, 30.29], [-1.16, -2.3, 30.22], [-6.99, -1.47, 29.77], [-5.52, 0.22, 29.68], [-5.35, -2.02, 29.58], [-7.93, 4.31, 29.05], [-7.77, 2.06, 28.97], [-6.29, 3.76, 28.83], [-4.27, -1.29, 28.43], [-4.25, -3.5, 28.37], [-2.07, -2.04, 28.22], [-0.73, -0.28, 28.1], [-6.59, 0.52, 27.52], [-6.42, -1.72, 27.65], [-4.96, -0.01, 27.4], [-8.79, 2.39, 26.87], [-7.4, 4.08, 26.98], [-7.18, 1.9, 26.78], [-5.14, -3.18, 26.42], [-3.82, -1.49, 26.29], [-1.64, -0.03, 26.11], [-1.69, -2.15, 26.12], [-6.88, -3.6, 36.06], [-6.76, -5.76, 35.8], [-5.32, -4.11, 35.85], [-9.17, -1.74, 35.31], [-7.62, -0.01, 35.12], [-8.87, -6.16, 35.35], [-5.44, -7.32, 34.87], [-4.2, -5.54, 34.62], [-1.94, -4.11, 34.44], [-9.83, -0.39, 34.54], [-7.82, -5.5, 33.97], [-6.34, -3.8, 33.83], [-6.16, -6.06, 33.77], [-8.76, 0.28, 33.25], [-8.58, -1.96, 33.1], [-8.43, -4.2, 33.03], [-5.07, -5.33, 32.63], [-5.07, -7.52, 32.56], [-2.87, -6.07, 32.39], [-1.57, -4.31, 32.3], [-7.39, -3.48, 31.87], [-7.24, -5.73, 31.77], [-5.76, -4.03, 31.68], [-9.65, -1.64, 31.13], [-8.17, 0.05, 31.04], [-9.32, -6.13, 30.94], [-5.97, -7.25, 30.54], [-4.67, -5.51, 30.46], [-2.46, -4.06, 30.29], [-2.47, -6.24, 30.21], [-8.3, -5.4, 29.77], [-6.82, -3.71, 29.68], [-6.66, -5.96, 29.58], [-9.24, 0.37, 29.04], [-9.08, -1.87, 28.97], [-7.6, -0.17, 28.81], [-5.57, -5.23, 28.43], [-5.56, -7.44, 28.38], [-3.37, -5.97, 28.21], [-2.04, -4.22, 28.1], [-7.89, -3.4, 27.56], [-7.72, -5.66, 27.64], [-6.28, -3.96, 27.39], [-10.13, -1.57, 26.83], [-8.72, 0.13, 26.89], [-8.49, -2.05, 26.8], [-6.43, -7.14, 26.41], [-5.1, -5.44, 26.27], [-2.9, -3.96, 26.08], [-2.97, -6.1, 26.12]], "relaxed_positions_A": [[-6.87, -5.01, 7.14], [-6.88, -2.17, 7.17], [-4.91, -3.6, 8.82], [-4.91, -0.64, 9.98], [-6.88, -3.6, 11.01], [-6.88, -0.64, 12.16], [-4.91, -2.06, 13.81], [-4.91, -5.15, 13.86], [-6.88, -3.58, 17.2], [-6.88, -0.77, 17.26], [-4.91, -2.19, 18.9], [-4.93, -5.09, 20.1], [-6.88, -2.18, 21.12], [-7.01, -5.06, 22.19], [-4.86, -0.53, 23.9], [-4.81, -3.53, 24.22], [-6.87, 0.89, 7.14], [-6.88, 3.73, 7.17], [-4.91, 2.3, 8.82], [-8.84, -6.55, 9.98], [-6.88, 2.3, 11.01], [-10.81, -6.55, 12.16], [-8.84, -7.97, 13.81], [-4.91, 0.75, 13.86], [-6.88, 2.32, 17.2], [-6.88, 5.14, 17.26], [-8.84, -8.09, 18.9], [-4.94, 0.76, 20.03], [-6.87, 3.72, 21.07], [-6.87, 0.83, 22.22], [-8.89, -6.51, 23.85], [-4.83, 2.32, 23.96], [-2.94, -5.01, 7.14], [-2.95, -2.17, 7.17], [-8.84, 2.3, 8.82], [-0.98, -0.64, 9.98], [-2.95, -3.6, 11.01], [-2.95, -0.64, 12.16], [-0.98, -2.06, 13.81], [-8.84, 0.75, 13.86], [-2.95, -3.58, 17.2], [-2.95, -0.77, 17.26], [-0.98, -2.19, 18.9], [-8.8, 0.76, 20.04], [-3.0, -2.18, 21.07], [-2.85, -5.09, 22.16], [-0.98, -0.72, 23.58], [-8.88, 2.3, 23.76], [-2.94, 0.89, 7.14], [-6.88, -8.07, 7.17], [-4.91, -9.5, 8.82], [-4.91, -6.55, 9.98], [-6.88, -9.5, 11.01], [-6.88, -6.55, 12.16], [-4.91, -7.97, 13.81], [-4.91, -11.06, 13.86], [-6.88, -9.48, 17.2], [-6.88, -6.67, 17.26], [-4.91, -8.09, 18.9], [-4.91, -10.99, 20.05], [-6.88, -8.06, 21.07], [-3.02, 0.86, 22.12], [-4.92, -6.5, 23.68], [-4.92, -9.56, 24.07], [-10.8, -5.01, 7.14], [-2.95, -8.07, 7.17], [-8.84, -3.6, 8.82], [-8.84, -0.64, 9.98], [-10.81, -3.6, 11.01], [-2.95, -6.55, 12.16], [-8.84, -2.06, 13.81], [-8.84, -5.15, 13.86], [-10.81, -3.58, 17.2], [-2.95, -6.67, 17.26], [-8.84, -2.19, 18.9], [-8.84, -5.13, 20.02], [-2.95, -8.07, 21.1], [-10.76, -5.06, 22.16], [-8.74, -0.62, 23.95], [-8.93, -3.65, 24.06], [-8.18, -7.53, 36.1], [-4.13, 2.12, 35.85], [-6.62, -8.04, 35.9], [-10.47, -5.67, 35.36], [-8.92, -3.94, 35.17], [-6.23, 1.71, 35.4], [-2.81, 0.55, 34.91], [-5.5, -9.47, 34.66], [-3.24, -8.04, 34.48], [-11.13, -4.32, 34.59], [-5.19, 2.37, 34.02], [-7.64, -7.73, 33.87], [-3.53, 1.82, 33.82], [-10.06, -3.65, 33.3], [-9.88, -5.89, 33.15], [-5.8, 3.67, 33.07], [-6.37, -9.26, 32.68], [-2.44, 0.36, 32.61], [-4.17, -10.0, 32.43], [-2.87, -8.24, 32.35], [-8.69, -7.41, 31.92], [-4.61, 2.15, 31.82], [-7.06, -7.96, 31.72], [-10.95, -5.57, 31.18], [-9.47, -3.88, 31.08], [-6.69, 1.75, 30.99], [-3.34, 0.62, 30.58], [-5.97, -9.44, 30.5], [-3.77, -7.98, 30.34], [-3.77, -10.16, 30.26], [-5.67, 2.47, 29.8], [-8.12, -7.64, 29.72], [-4.03, 1.92, 29.61], [-10.54, -3.55, 29.08], [-10.37, -5.79, 29.01], [-8.89, -4.09, 28.85], [-6.87, -9.15, 28.46], [-2.92, 0.44, 28.42], [-4.67, -9.89, 28.24], [-3.34, -8.13, 28.13], [-9.19, -7.34, 27.57], [-5.1, 2.22, 27.65], [-7.58, -7.88, 27.4], [-11.38, -5.5, 26.83], [-9.96, -3.76, 26.95], [-9.77, -5.98, 26.79], [-3.73, 0.71, 26.44], [-6.5, -9.34, 26.3], [-4.31, -7.83, 26.15], [-4.2, -9.99, 26.17], [-5.56, 0.34, 36.1], [-5.44, -1.82, 35.85], [-4.0, -0.17, 35.9], [-7.84, 2.2, 35.36], [-6.3, 3.93, 35.17], [-7.54, -2.22, 35.4], [-4.12, -3.38, 34.91], [-2.88, -1.6, 34.66], [-0.62, -0.17, 34.48], [-8.51, 3.55, 34.59], [-6.5, -1.56, 34.02], [-5.02, 0.14, 33.87], [-4.84, -2.12, 33.82], [-7.44, 4.22, 33.3], [-7.26, 1.98, 33.15], [-7.11, -0.26, 33.07], [-3.75, -1.39, 32.68], [-3.75, -3.58, 32.61], [-1.55, -2.13, 32.43], [-0.25, -0.37, 32.35], [-6.07, 0.46, 31.92], [-5.92, -1.79, 31.82], [-4.44, -0.09, 31.72], [-8.33, 2.3, 31.18], [-6.85, 3.99, 31.08], [-8.0, -2.19, 30.99], [-4.65, -3.31, 30.58], [-3.35, -1.57, 30.5], [-1.14, -0.11, 30.34], [-1.15, -2.29, 30.26], [-6.98, -1.46, 29.8], [-5.5, 0.23, 29.71], [-5.34, -2.01, 29.61], [-7.92, 4.32, 29.1], [-7.76, 2.07, 29.0], [-6.27, 3.78, 28.86], [-4.25, -1.28, 28.46], [-4.23, -3.49, 28.41], [-2.05, -2.02, 28.26], [-0.71, -0.26, 28.13], [-6.57, 0.53, 27.53], [-6.41, -1.71, 27.67], [-4.94, -0.01, 27.42], [-8.78, 2.4, 26.89], [-7.38, 4.1, 27.0], [-7.17, 1.91, 26.81], [-5.13, -3.15, 26.46], [-3.81, -1.47, 26.3], [-1.62, 0.0, 26.12], [-1.66, -2.11, 26.14], [-6.87, -3.6, 36.1], [-6.75, -5.75, 35.85], [-5.31, -4.11, 35.9], [-9.15, -1.74, 35.36], [-7.61, -0.0, 35.17], [-8.86, -6.15, 35.4], [-5.43, -7.32, 34.91], [-4.19, -5.54, 34.66], [-1.93, -4.1, 34.48], [-9.82, -0.38, 34.59], [-7.81, -5.5, 34.02], [-6.33, -3.79, 33.87], [-6.15, -6.05, 33.82], [-8.75, 0.29, 33.3], [-8.57, -1.96, 33.15], [-8.42, -4.2, 33.07], [-5.06, -5.32, 32.68], [-5.06, -7.51, 32.61], [-2.86, -6.06, 32.43], [-1.56, -4.31, 32.35], [-7.38, -3.47, 31.92], [-7.23, -5.72, 31.82], [-5.75, -4.03, 31.72], [-9.64, -1.64, 31.18], [-8.16, 0.05, 31.08], [-9.31, -6.12, 30.99], [-5.96, -7.25, 30.58], [-4.66, -5.5, 30.5], [-2.45, -4.05, 30.33], [-2.46, -6.22, 30.26], [-8.28, -5.4, 29.81], [-6.81, -3.7, 29.71], [-6.65, -5.95, 29.61], [-9.23, 0.38, 29.08], [-9.07, -1.86, 29.01], [-7.58, -0.16, 28.84], [-5.55, -5.23, 28.46], [-5.54, -7.43, 28.4], [-3.36, -5.95, 28.25], [-2.03, -4.2, 28.14], [-7.87, -3.4, 27.57], [-7.7, -5.66, 27.66], [-6.26, -3.96, 27.43], [-10.11, -1.56, 26.82], [-8.7, 0.16, 26.93], [-8.48, -2.03, 26.83], [-6.43, -7.1, 26.42], [-5.09, -5.42, 26.27], [-2.87, -3.93, 26.09], [-2.96, -6.07, 26.15]], "largest_force_eV_per_A": 0.037}, "run_times": ["structure search with the learned potential PET-MAD and D3 (230 atoms): 336 s on 16 vCPUs (Intel Xeon).", "r²SCAN+rVV10 relaxation of a slab in our DFT code, 7 runs (80 to 230 atoms): 89 to 2,254 s each on 16 vCPUs (AMD EPYC).", "r²SCAN+rVV10 single point of a slab in our DFT code, 3 runs (230 atoms): 491 to 850 s each on 60 vCPUs (AMD EPYC, Intel Xeon).", "r²SCAN+rVV10 single point of a slab in our DFT code, 4 runs (80 to 150 atoms): 64 to 185 s each on 16 vCPUs (AMD EPYC, Intel Xeon)."]}